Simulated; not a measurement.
{"formula": "Mn3FeO8", "space_group": "P6_3mc", "property": "phonon spectrum", "method": {"name": "harmonic phonons by finite displacements in r²SCAN+U", "program": "The DFT code for the forces and phonopy 4.13 for the dynamical matrices, with our own scripts for the force constants, their interpolation and the sums", "known_error": "In our tests of r²SCAN on magnetic insulators, mostly with a U, the highest optical frequency at Γ, without any longitudinal shift, was typically 1% from the measured one and at worst 35% (17 crystals), and the entropy, which lacks the spins' part, up to 22% too low (4). Those tests had phonopy's usual interpolation, and not this one, which hasn't been tested against measurement. It's least sure for the softest sound waves, which it can make too stiff or too soft, and so for the displacements, above all in layers, chains or molecules."}, "notes": ["The force constants are from frozen waves at 4 distinct wavevectors, on a superlattice that is at least 11 Å across.", "Its magnetic state has less symmetry than its space group, as has any distortion that comes with it, which can split modes, and where it makes two kinds of one named point, the softer is listed.", "The LO–TO splitting is from Born charges and ε∞ found by perturbation theory with PBEsol+U, on the crystal as relaxed in PBEsol+U, with a U of 3.5 eV on Fe and 3.9 eV on Mn, so the longitudinal modes and the highest frequency are less sure than the rest.", "The optical frequencies at Γ are without the shift of the longitudinal modes.", "The sums over the modes are given whether or not the crystal survives to each temperature, and leave out anharmonicity, thermal expansion and the spins' part.", "The forces are those of its calculated ferrimagnetic order at 0 K.", "An instability between the calculated wavevectors could be missed, as could a weak one to a uniform strain.", "The Debye temperature is that of a Debye spectrum with the same mean frequency, and can lie far from the usual one, which rests on the sound waves.", "The remaining notes are on the crystal's structure and ground state.", "In our tests on oxides, the gap in r²SCAN with a U missed measured ones by 0.5 eV on average, and was about as often too wide as too narrow.", "r²SCAN+U can choose the wrong magnetic order, or give one to a crystal that really has none."], "caution": "The crystal's structure or ground state is in some doubt; see the notes after the results.", "structure": {"cell": {"a": 5.677, "c": 8.851}, "sites": [["Mn", "6c", 0.1678, 0.8322, 0], ["Fe", "2b", "1/3", "2/3", 0.2792], ["O", "2a", 0, 0, 0.1044], ["O", "2b", "1/3", "2/3", 0.8909], ["O", "6c", 0.1659, 0.8341, 0.3898], ["O", "6c", 0.4801, 0.5199, 0.1245]], "relaxed_in": "r²SCAN+U (U = 1.7 eV on Mn and 2.5 eV on Fe)", "starting_structure": "a calculated one from the Alexandria database"}, "values": {"has_imaginary_modes": false, "highest_frequency_cm-1": 714, "optical_frequencies_at_gamma_cm-1": [107, 107, 174, 184, 187, 187, 190, 216, 216, 237, 237, 261, 267, 267, 289, 289, 313, 313, 313, 363, 371, 371, 372, 374, 374, 411, 411, 421, 447, 447, 459, 468, 472, 474, 474, 478, 478, 478, 497, 497, 497, 503, 504, 504, 512, 512, 514, 523, 526, 526, 529, 529, 545, 549, 549, 574, 574, 595, 595, 608, 621, 634, 634, 642, 642, 650, 655, 671, 712], "highest_longitudinal_frequency_at_gamma_cm-1": 714, "frequencies_at_zone_boundary_cm-1": {"A": [62, 62, 75, 75, 109, 118, 186, 188, 199, 199, 218, 218, 247, 247, 250, 250, 293, 293, 301, 311, 311, 325, 368, 370, 370, 371, 376, 376, 408, 408, 422, 445, 445, 457, 472, 474, 474, 474, 475, 480, 480, 497, 497, 497, 504, 504, 511, 512, 512, 515, 526, 526, 530, 530, 537, 548, 548, 571, 576, 576, 596, 596, 619, 632, 632, 643, 643, 645, 649, 655, 703, 712], "L": [106, 116, 126, 136, 165, 170, 177, 178, 218, 222, 224, 231, 241, 252, 265, 286, 287, 290, 295, 304, 308, 313, 325, 326, 336, 341, 366, 384, 408, 423, 437, 445, 445, 450, 451, 457, 465, 469, 476, 485, 488, 494, 496, 497, 500, 512, 512, 519, 523, 524, 536, 538, 547, 551, 552, 564, 570, 570, 577, 586, 596, 608, 614, 621, 627, 632, 634, 655, 660, 675, 683, 689], "M": [113, 125, 136, 138, 151, 154, 178, 182, 203, 219, 235, 238, 240, 259, 262, 286, 286, 290, 298, 303, 306, 315, 316, 327, 340, 344, 364, 388, 406, 420, 437, 445, 446, 449, 450, 457, 469, 471, 476, 487, 489, 492, 494, 497, 501, 514, 516, 518, 523, 525, 533, 536, 544, 552, 554, 559, 567, 576, 578, 592, 597, 598, 614, 621, 629, 630, 633, 653, 660, 673, 682, 696]}, "dispersion_cm-1": {"(ζ, 0, 0)": {"ζ = 0": [0, 0, 0, 107, 107, 174, 184, 187, 188, 190, 216, 216, 237, 237, 261, 267, 268, 289, 289, 313, 313, 313, 363, 371, 371, 372, 374, 375, 411, 421, 421, 447, 448, 459, 468, 472, 474, 475, 478, 478, 496, 497, 497, 503, 504, 504, 511, 512, 514, 523, 526, 526, 529, 529, 545, 547, 549, 565, 574, 579, 595, 608, 621, 626, 634, 636, 642, 650, 655, 669, 671, 712], "ζ = 1/4*": [65, 77, 128, 129, 140, 170, 173, 191, 192, 203, 211, 218, 233, 240, 266, 267, 275, 295, 296, 304, 311, 323, 346, 351, 356, 360, 370, 384, 407, 428, 438, 443, 445, 450, 455, 463, 472, 477, 478, 483, 489, 493, 498, 503, 504, 505, 512, 518, 520, 522, 526, 533, 537, 542, 549, 554, 555, 571, 573, 583, 593, 604, 616, 625, 633, 637, 638, 652, 661, 670, 671, 702], "ζ = 1/2": [113, 125, 136, 138, 151, 154, 178, 182, 203, 219, 235, 238, 240, 259, 262, 286, 286, 290, 298, 303, 306, 315, 316, 327, 340, 344, 364, 388, 406, 420, 437, 445, 446, 449, 450, 457, 469, 471, 476, 487, 489, 492, 494, 497, 501, 514, 516, 518, 523, 525, 533, 536, 544, 552, 554, 559, 567, 576, 578, 592, 597, 598, 614, 621, 629, 630, 633, 653, 660, 673, 682, 696]}, "(ζ, ζ, 0)": {"ζ = 0": [0, 0, 0, 107, 107, 174, 184, 187, 188, 190, 216, 216, 237, 237, 261, 267, 268, 289, 289, 313, 313, 313, 363, 371, 371, 372, 374, 375, 411, 421, 421, 447, 448, 459, 468, 472, 474, 475, 478, 478, 496, 497, 497, 503, 504, 504, 511, 512, 514, 523, 526, 526, 529, 529, 545, 547, 549, 565, 574, 579, 595, 608, 621, 626, 634, 636, 642, 650, 655, 669, 671, 712], "ζ = 1/3*": [119, 134, 135, 152, 168, 172, 189, 210, 214, 214, 215, 230, 236, 244, 247, 266, 266, 279, 300, 300, 320, 326, 328, 338, 342, 348, 388, 389, 393, 416, 430, 436, 441, 447, 454, 456, 473, 478, 478, 484, 488, 493, 499, 499, 509, 511, 513, 517, 520, 525, 529, 531, 545, 550, 557, 563, 576, 580, 581, 585, 599, 609, 619, 621, 626, 630, 640, 650, 652, 670, 675, 686], "ζ = 1/2": [113, 125, 136, 138, 151, 154, 178, 182, 203, 219, 235, 238, 240, 259, 262, 286, 286, 290, 298, 303, 306, 315, 316, 327, 340, 344, 364, 388, 406, 420, 437, 445, 446, 449, 450, 457, 469, 471, 476, 487, 489, 492, 494, 497, 501, 514, 516, 518, 523, 525, 533, 536, 544, 552, 554, 559, 567, 576, 578, 592, 597, 598, 614, 621, 629, 630, 633, 653, 660, 673, 682, 696]}, "(0, 0, ζ)": {"ζ = 0": [0, 0, 0, 107, 107, 174, 184, 187, 187, 190, 216, 216, 237, 237, 267, 267, 274, 289, 289, 313, 313, 335, 365, 371, 371, 374, 374, 374, 411, 411, 421, 447, 447, 459, 469, 472, 474, 474, 478, 478, 478, 497, 497, 497, 504, 504, 507, 512, 512, 520, 526, 526, 529, 529, 541, 549, 549, 559, 574, 574, 595, 595, 619, 634, 634, 635, 642, 642, 650, 655, 698, 714], "ζ = 1/4*": [35, 35, 59, 96, 96, 156, 185, 189, 194, 194, 217, 217, 240, 240, 261, 261, 288, 291, 291, 312, 312, 331, 366, 370, 370, 373, 375, 375, 409, 409, 422, 446, 446, 458, 471, 472, 474, 474, 477, 479, 479, 497, 497, 497, 504, 504, 509, 512, 512, 518, 526, 526, 529, 529, 539, 548, 548, 566, 575, 575, 595, 595, 619, 633, 633, 639, 642, 642, 650, 655, 700, 713], "ζ = 1/2": [62, 62, 75, 75, 109, 118, 186, 188, 199, 199, 218, 218, 247, 247, 250, 250, 293, 293, 301, 311, 311, 325, 368, 370, 370, 371, 376, 376, 408, 408, 422, 445, 445, 457, 472, 474, 474, 474, 475, 480, 480, 497, 497, 497, 504, 504, 511, 512, 512, 515, 526, 526, 530, 530, 537, 548, 548, 571, 576, 576, 596, 596, 619, 632, 632, 643, 643, 645, 649, 655, 703, 712]}}, "density_of_states": {"bin_width_cm-1": 40, "percent_of_modes": [0, 1, 3, 3, 6, 6, 5, 7, 6, 4, 4, 11, 13, 10, 7, 8, 5, 2]}, "mean_frequency_cm-1": 426, "mean_frequency_by_element_cm-1": {"Mn": 335, "Fe": 277, "O": 479}, "debye_temperature_of_the_mean_frequency_K": 818, "widest_gap_cm-1": 0, "zero_point_energy_meV_per_atom": 79.3, "vibrational_free_energy_meV_per_atom": {"50 K": 79, "100 K": 79, "200 K": 74, "298 K": 63, "600 K": -5, "1000 K": -148}, "vibrational_entropy_J_per_K_mol_atoms": {"50 K": 0.4, "100 K": 2.1, "200 K": 7.8, "298 K": 13.8, "600 K": 28.1, "1000 K": 40.1}, "isochoric_heat_capacity_J_per_K_mol_atoms": {"50 K": 1.1, "100 K": 4.5, "200 K": 12.5, "298 K": 17.5, "600 K": 22.7, "1000 K": 24.1}, "isochoric_specific_heat_at_298_K_J_per_g_K": 0.601, "mean_on_site_force_constant_N_per_m": {"Mn": 447, "Fe": 304, "O": 234}, "rms_displacement_along_one_axis_at_298_K_Å": {"Mn": 0.057, "Fe": 0.061, "O": 0.069}, "rms_displacement_along_one_axis_at_0_K_Å": {"Mn": 0.035, "Fe": 0.037, "O": 0.051}, "rms_displacement_by_axis_at_298_K_Å": {"Mn": {"c": 0.064, "perpendicular to c": 0.053}, "Fe": {"c": 0.058, "perpendicular to c": 0.063}, "O": {"c": 0.073, "perpendicular to c": 0.067}}}, "ground_state": {"method": "r²SCAN+U", "program": "dft", "energy_above_hull_meV_per_atom": 95, "magnetic_order": "ferrimagnetic", "kind_of_order_is_decided_in_this_method": false}, "notes_on_the_results": {"notes": ["For the interpolation, each force constant, apart from the dipoles' part, which is summed by Ewald's method, is shared among its pair's periodic images, with weights that fall as the seventh power of their distance, and the shares are then adjusted to meet Born and Huang's conditions of rotational invariance and zero stress. That leaves the modes at the superlattice's own wavevectors as they were calculated.", "The zone's boundary is listed only where a wave doubles the cell. The softest mode there has 51% of its kinetic energy on Mn, 36% on O and 13% on Fe, and moves the atoms mostly perpendicular to c.", "The spectrum has no gap wider than 6 cm⁻¹.", "The dispersion's lines are in the reciprocal axes of the conventional cell, and run from Γ up to the wave that doubles the primitive cell. A point with * is interpolated, which is least sure for the lowest branches, and can make a real mode imaginary, or an imaginary one real. At ζ = 0 the longitudinal modes have their shift for that direction. The moments make some equivalent directions unlike. Each line is only one of those, and its indices don't say which.", "The remaining notes are on the crystal's structure and ground state.", "The magnetic order is undecided, since the lowest states are too close to rank with confidence.", "In its magnetic order, a distortion shifts atoms by up to 0.08 Å, which is averaged out in the structure that is given."]}, "run_times": {"this_property": ["r²SCAN+U single point, 139 runs (spin-polarised): from 56 s (24 atoms, 288 k-points) to 12 min (48 atoms, 144 k-points) on 16 vCPUs, summing to 9.6 h.", "PBEsol+U single point (24 atoms, 48 k-points, spin-polarised): 17 s on 4 vCPUs (Intel Xeon).", "PBEsol+U single point, 2 runs (24 atoms, spin-polarised): 16 s (288 k-points) and 23 s (240 k-points) on 16 vCPUs.", "PBEsol+U relaxation (24 atoms, 100 k-points, spin-polarised, 8 steps): 49 s on 16 vCPUs (Intel Xeon).", "PBEsol+U single point with band energies, 3 runs (24 atoms, 240 k-points, spin-polarised): from 33 s to 43 s (both of those: bands at 19 k-points) on 16 vCPUs, summing to 1.9 min.", "PBEsol+U DFPT permittivity and Born charges with their ground state (24 atoms, 240 k-points, further k-points of its own for the field's response, spin-polarised): 3.2 min on 16 vCPUs (Intel Xeon).", "phonopy, phonon spectrum and thermal properties from given force constants (24 atoms): 10 s on 4 vCPUs (AMD EPYC).", "phonopy, phonon spectrum and thermal properties from given force constants (24 atoms): 81 s on 1 vCPU (Intel Xeon).", "phonopy, phonon density of states from given force constants (24 atoms): 31 s on 1 vCPU (Intel Xeon).", "phonopy, phonon dispersion from given force constants (24 atoms): 1 s on 1 vCPU (Intel Xeon).", "Together these used 155 vCPU-hours."]}}